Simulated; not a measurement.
{"formula": "BaLa4S6", "space_group": "Cmcm", "property": "Bader charges", "method": {"name": "r²SCAN+rVV10, with Bader's analysis of the density", "program": "our DFT code", "known_error": "In our tests on over 100 crystals, our DFT code's and VASP's mean charges of an element differed by 0.01 e in the median, and by about 0.3 e at most, in perchlorates, where our DFT code's match a calculation with all the electrons."}, "notes": ["Sites are numbered by element in the order of the structure's list, and are given only where an element's atoms differ by 0.05 e or more.", "A Bader charge is not an oxidation state: in a salt it's usually smaller, and in an alloy it also counts how the atoms share the space.", "Our own script averages the atoms' charges, and gives any maximum of the density on a bond between two like atoms of a non-metal or metalloid to those atoms.", "Electrons between the atoms, as in an electride, count as an atom's unless the density has a maximum there."], "structure": {"cell": {"a": 4.179, "b": 13.794, "c": 21.059}, "sites": [["Ba", "4c", 0, 0.1589, 0.25], ["La", "8f", 0, 0.0949, 0.6301], ["La", "8f", 0, 0.3625, 0.5414], ["S", "4a", 0, 0, 0], ["S", "4c", 0, 0.8221, 0.25], ["S", "8f", 0, 0.2693, 0.0876], ["S", "8f", 0, 0.4586, 0.6612]], "relaxed_in": "r²SCAN+rVV10", "starting_structure": "a calculated one from the Alexandria database"}, "values": {"mean_charges_e": {"Ba": 1.49, "La": 1.75, "S": -1.41}, "charges_of_unlike_sites_e": {"La1": 1.81, "La2": 1.68, "S1": -1.53, "S2": -1.31, "S3": -1.47, "S4": -1.35}, "mean_basin_volumes_Å3": {"Ba": 26.7, "La": 22.1, "S": 31.4}}, "ground_state": {"method": "r²SCAN+rVV10", "program": "our DFT code", "energy_above_hull_meV_per_atom": 41, "magnetic_order": "none"}, "run_times": {"this_property": ["Our DFT code, r²SCAN+rVV10 single point with Bader charges (22 atoms, 160 k-points): 36 s on 16 vCPUs (AMD EPYC)."]}}